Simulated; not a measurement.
{"material": "amorphous P₀.₇Ta₀.₃O₂.₅ on GaN", "family": "amorphous insulators on GaN and silicon carbide", "design": {"channel": "GaN", "host": "P", "guest": "Ta", "share": 0.3, "nitrogen": 0}, "what": "one periodic stack of amorphous P₀.₇Ta₀.₃O₂.₅ and GaN(0001), with two interfaces", "formula": "Ga120Ta9H18N120O84P21", "method": "Quenched from the melt with the learned potential PET-MAD, and partly relaxed in r²SCAN with the channel's inner planes held. The barriers use this stack's line-up, HSE06 edges for the channel, and dielectric-dependent PBE0 edges for the vibrating glass. The channel is two mirrored halves, whose backs are capped with hydrogen and face each other across a gap.", "check_against_measurements": {"summary": "Barriers for holes were compared with 18 photoemission values from three groups, mostly of simple oxides on GaN. A change of insulator within one group's values was 0.63 eV off, against 1.03 eV for predicting no change, but among the metal oxides alone it was hardly better than predicting no change. Barriers for electrons failed the same check (1.6 eV off, no better than no change), and oxynitrides, the interface's own dipole and the other properties are unchecked.", "properties": {"barrier for holes": {"bar": "missed, with an error in a change of 0.63 eV, where 0.5 was allowed and predicting no change gives 1.03", "least_change_taken_as_resolved": "0.65 eV"}}, "failed": {"barrier for electrons": "an error in a change of 1.63 eV, against a bar of 0.50 and 1.60 for predicting no change"}}, "known_limit": "Against 12 measured cases on GaN and SiC, ten of this method's conduction edges were within about 0.8 eV, as often high as low. MgO's was about 3 eV too low, and that of an oxide of Al and Ti 1.5 eV too high. So a change in the barrier for electrons between insulators was no better than predicting none.", "caveats": ["By our own rule, a cell is partly crystallised if its cations' strongest Bragg peak is over half a perfect crystal's. Glassy ones have 0.15 to 0.4 of it, and some lie between.", "The hybrid's gaps of these glasses can miss those of real films by about 2 eV either way. Silica's is 9.9 eV against a measured 8.9 (Afanas'ev and Stesmans, 2000), and MgO's barriers on GaN are 2.3 eV for holes and 0.1 for electrons, against a measured 1.2 and 2.8 (Supardan and colleagues, 2019)."], "quench_ps": 13.8, "partly_crystallised": false, "strongest_bragg_peak_of_the_cations": 0.318, "barriers_ev": {"electrons": 3.367, "holes": 0.182}, "r2scan_gap_at_one_k_point_ev": 0.963, "largest_force_left_ev_angstrom": 0.073, "structure_from_learned_potential": {"lattice_angstrom": [[9.567, 5.524, 0.0], [-9.567, 5.524, 0.0], [0.0, 0.0, 49.487]], "sites_fractional": [["Ga", 0.0048, 0.5029, 0.5669], ["Ga", 0.1686, 0.8342, 0.5644], ["Ga", 0.9986, 0.9943, 0.5681], ["Ga", 0.1758, 0.331, 0.5676], ["Ga", 0.3336, 0.6695, 0.5674], ["Ga", 0.3377, 0.1674, 0.5641], ["Ga", 0.5065, 0.5033, 0.5642], ["Ga", 0.6657, 0.8292, 0.5684], ["Ga", 0.5019, 0.0003, 0.5678], ["Ga", 0.6687, 0.3375, 0.5686], ["Ga", 0.8368, 0.6669, 0.5646], ["Ga", 0.8374, 0.1741, 0.5676], ["N", 0.1693, 0.6669, 0.5525], ["N", 0.3372, 0.0002, 0.5535], ["N", 0.1647, 0.161, 0.5539], ["N", 0.3365, 0.5031, 0.5549], ["N", 0.5018, 0.8334, 0.5548], ["N", 0.5043, 0.3349, 0.5526], ["N", 0.6719, 0.6717, 0.5523], ["N", 0.8327, 0.002, 0.5565], ["N", 0.6682, 0.1703, 0.5552], ["N", 0.8368, 0.4973, 0.5538], ["N", 0.0019, 0.8333, 0.553], ["N", 0.0097, 0.3363, 0.5551], ["Ga", 0.1669, 0.6662, 0.5139], ["Ga", 0.3343, 0.9998, 0.5141], ["Ga", 0.1656, 0.1655, 0.5145], ["Ga", 0.3333, 0.5007, 0.5147], ["Ga", 0.5003, 0.8332, 0.515], ["Ga", 0.5016, 0.3337, 0.5138], ["Ga", 0.6675, 0.6681, 0.5138], ["Ga", 0.8329, 0.0, 0.5156], ["Ga", 0.6666, 0.1676, 0.5152], ["Ga", 0.8336, 0.4989, 0.5145], ["Ga", 0.0001, 0.8336, 0.514], ["Ga", 0.0016, 0.334, 0.515], ["N", 0.0, 0.5, 0.5016], ["N", 0.1667, 0.8333, 0.5016], ["N", 0.0, 0.0, 0.5016], ["N", 0.1667, 0.3333, 0.5016], ["N", 0.3333, 0.6667, 0.5016], ["N", 0.3333, 0.1667, 0.5016], ["N", 0.5, 0.5, 0.5016], ["N", 0.6667, 0.8333, 0.5016], ["N", 0.5, 0.0, 0.5016], ["N", 0.6667, 0.3333, 0.5016], ["N", 0.8333, 0.6667, 0.5016], ["N", 0.8333, 0.1667, 0.5016], ["Ga", 0.0, 0.5, 0.462], ["Ga", 0.1667, 0.8333, 0.462], ["Ga", 0.0, 0.0, 0.462], ["Ga", 0.1667, 0.3333, 0.462], ["Ga", 0.3333, 0.6667, 0.462], ["Ga", 0.3333, 0.1667, 0.462], ["Ga", 0.5, 0.5, 0.462], ["Ga", 0.6667, 0.8333, 0.462], ["Ga", 0.5, 0.0, 0.462], ["Ga", 0.6667, 0.3333, 0.462], ["Ga", 0.8333, 0.6667, 0.462], ["Ga", 0.8333, 0.1667, 0.462], ["N", 0.1667, 0.6667, 0.4491], ["N", 0.3333, 1.0, 0.4491], ["N", 0.1667, 0.1667, 0.4491], ["N", 0.3333, 0.5, 0.4491], ["N", 0.5, 0.8333, 0.4491], ["N", 0.5, 0.3333, 0.4491], ["N", 0.6667, 0.6667, 0.4491], ["N", 0.8333, 1.0, 0.4491], ["N", 0.6667, 0.1667, 0.4491], ["N", 0.8333, 0.5, 0.4491], ["N", 0.0, 0.8333, 0.4491], ["N", 1.0, 0.3333, 0.4491], ["Ga", 0.1667, 0.6667, 0.4095], ["Ga", 0.3333, 1.0, 0.4095], ["Ga", 0.1667, 0.1667, 0.4095], ["Ga", 0.3333, 0.5, 0.4095], ["Ga", 0.5, 0.8333, 0.4095], ["Ga", 0.5, 0.3333, 0.4095], ["Ga", 0.6667, 0.6667, 0.4095], ["Ga", 0.8333, 1.0, 0.4095], ["Ga", 0.6667, 0.1667, 0.4095], ["Ga", 0.8333, 0.5, 0.4095], ["Ga", 0.0, 0.8333, 0.4095], ["Ga", 1.0, 0.3333, 0.4095], ["N", 0.0, 0.5, 0.3966], ["N", 0.1667, 0.8333, 0.3966], ["N", 0.0, 0.0, 0.3966], ["N", 0.1667, 0.3333, 0.3966], ["N", 0.3333, 0.6667, 0.3966], ["N", 0.3333, 0.1667, 0.3966], ["N", 0.5, 0.5, 0.3966], ["N", 0.6667, 0.8333, 0.3966], ["N", 0.5, 0.0, 0.3966], ["N", 0.6667, 0.3333, 0.3966], ["N", 0.8333, 0.6667, 0.3966], ["N", 0.8333, 0.1667, 0.3966], ["Ga", 0.0, 0.5, 0.357], ["Ga", 0.1667, 0.8333, 0.357], ["Ga", 0.0, 0.0, 0.357], ["Ga", 0.1667, 0.3333, 0.357], ["Ga", 0.3333, 0.6667, 0.357], ["Ga", 0.3333, 0.1667, 0.357], ["Ga", 0.5, 0.5, 0.357], ["Ga", 0.6667, 0.8333, 0.357], ["Ga", 0.5, 0.0, 0.357], ["Ga", 0.6667, 0.3333, 0.357], ["Ga", 0.8333, 0.6667, 0.357], ["Ga", 0.8333, 0.1667, 0.357], ["N", 0.1667, 0.6667, 0.3441], ["N", 0.3333, 1.0, 0.3441], ["N", 0.1667, 0.1667, 0.3441], ["N", 0.3333, 0.5, 0.3441], ["N", 0.5, 0.8333, 0.3441], ["N", 0.5, 0.3333, 0.3441], ["N", 0.6667, 0.6667, 0.3441], ["N", 0.8333, 1.0, 0.3441], ["N", 0.6667, 0.1667, 0.3441], ["N", 0.8333, 0.5, 0.3441], ["N", 0.0, 0.8333, 0.3441], ["N", 1.0, 0.3333, 0.3441], ["H", 0.3333, 1.0, 0.3235], ["H", 0.1667, 0.1667, 0.3235], ["H", 0.3333, 0.5, 0.3235], ["H", 0.5, 0.8333, 0.3235], ["H", 0.6667, 0.6667, 0.3235], ["H", 0.6667, 0.1667, 0.3235], ["H", 0.8333, 0.5, 0.3235], ["H", 0.0, 0.8333, 0.3235], ["H", 1.0, 0.3333, 0.3235], ["Ga", 0.9933, 0.4983, 0.9979], ["Ga", 0.1658, 0.8347, 0.0003], ["Ga", 0.0004, 0.0015, 0.0009], ["Ga", 0.1648, 0.3353, 0.9997], ["Ga", 0.341, 0.6691, 0.9998], ["Ga", 0.3307, 0.1655, 0.0008], ["Ga", 0.4993, 0.4979, 0.0018], ["Ga", 0.6664, 0.8386, 0.0028], ["Ga", 0.5007, 0.0053, 0.0009], ["Ga", 0.666, 0.3347, 0.0024], ["Ga", 0.8273, 0.668, 0.0015], ["Ga", 0.8324, 0.169, 0.0024], ["N", 0.1677, 0.6654, 0.0098], ["N", 0.3315, 0.9996, 0.0135], ["N", 0.1656, 0.1701, 0.0131], ["N", 0.3328, 0.4998, 0.0127], ["N", 0.4983, 0.8369, 0.0139], ["N", 0.4956, 0.3301, 0.0137], ["N", 0.6615, 0.6687, 0.0142], ["N", 0.8358, 0.0017, 0.0136], ["N", 0.6668, 0.1694, 0.0147], ["N", 0.8343, 0.5055, 0.0137], ["N", 0.9973, 0.8322, 0.0131], ["N", 0.0004, 0.3376, 0.0127], ["Ga", 0.1666, 0.6661, 0.0514], ["Ga", 0.3334, 0.0001, 0.0527], ["Ga", 0.1668, 0.1676, 0.0525], ["Ga", 0.3331, 0.4998, 0.0524], ["Ga", 0.4992, 0.8338, 0.053], ["Ga", 0.4992, 0.3324, 0.053], ["Ga", 0.6661, 0.6667, 0.0533], ["Ga", 0.8343, 0.0003, 0.0531], ["Ga", 0.6665, 0.1668, 0.0533], ["Ga", 0.8343, 0.5009, 0.0527], ["Ga", 0.9997, 0.8331, 0.0526], ["Ga", 0.0006, 0.3346, 0.0523], ["N", 0.0, 0.5, 0.0654], ["N", 0.1667, 0.8333, 0.0654], ["N", 0.0, 0.0, 0.0654], ["N", 0.1667, 0.3333, 0.0654], ["N", 0.3333, 0.6667, 0.0654], ["N", 0.3333, 0.1667, 0.0654], ["N", 0.5, 0.5, 0.0654], ["N", 0.6667, 0.8333, 0.0654], ["N", 0.5, 0.0, 0.0654], ["N", 0.6667, 0.3333, 0.0654], ["N", 0.8333, 0.6667, 0.0654], ["N", 0.8333, 0.1667, 0.0654], ["Ga", 0.0, 0.5, 0.105], ["Ga", 0.1667, 0.8333, 0.105], ["Ga", 0.0, 0.0, 0.105], ["Ga", 0.1667, 0.3333, 0.105], ["Ga", 0.3333, 0.6667, 0.105], ["Ga", 0.3333, 0.1667, 0.105], ["Ga", 0.5, 0.5, 0.105], ["Ga", 0.6667, 0.8333, 0.105], ["Ga", 0.5, 0.0, 0.105], ["Ga", 0.6667, 0.3333, 0.105], ["Ga", 0.8333, 0.6667, 0.105], ["Ga", 0.8333, 0.1667, 0.105], ["N", 0.1667, 0.6667, 0.1179], ["N", 0.3333, 1.0, 0.1179], ["N", 0.1667, 0.1667, 0.1179], ["N", 0.3333, 0.5, 0.1179], ["N", 0.5, 0.8333, 0.1179], ["N", 0.5, 0.3333, 0.1179], ["N", 0.6667, 0.6667, 0.1179], ["N", 0.8333, 1.0, 0.1179], ["N", 0.6667, 0.1667, 0.1179], ["N", 0.8333, 0.5, 0.1179], ["N", 0.0, 0.8333, 0.1179], ["N", 1.0, 0.3333, 0.1179], ["Ga", 0.1667, 0.6667, 0.1574], ["Ga", 0.3333, 1.0, 0.1574], ["Ga", 0.1667, 0.1667, 0.1574], ["Ga", 0.3333, 0.5, 0.1574], ["Ga", 0.5, 0.8333, 0.1574], ["Ga", 0.5, 0.3333, 0.1574], ["Ga", 0.6667, 0.6667, 0.1574], ["Ga", 0.8333, 1.0, 0.1574], ["Ga", 0.6667, 0.1667, 0.1574], ["Ga", 0.8333, 0.5, 0.1574], ["Ga", 0.0, 0.8333, 0.1574], ["Ga", 1.0, 0.3333, 0.1574], ["N", 0.0, 0.5, 0.1704], ["N", 0.1667, 0.8333, 0.1704], ["N", 0.0, 0.0, 0.1704], ["N", 0.1667, 0.3333, 0.1704], ["N", 0.3333, 0.6667, 0.1704], ["N", 0.3333, 0.1667, 0.1704], ["N", 0.5, 0.5, 0.1704], ["N", 0.6667, 0.8333, 0.1704], ["N", 0.5, 0.0, 0.1704], ["N", 0.6667, 0.3333, 0.1704], ["N", 0.8333, 0.6667, 0.1704], ["N", 0.8333, 0.1667, 0.1704], ["Ga", 0.0, 0.5, 0.2099], ["Ga", 0.1667, 0.8333, 0.2099], ["Ga", 0.0, 0.0, 0.2099], ["Ga", 0.1667, 0.3333, 0.2099], ["Ga", 0.3333, 0.6667, 0.2099], ["Ga", 0.3333, 0.1667, 0.2099], ["Ga", 0.5, 0.5, 0.2099], ["Ga", 0.6667, 0.8333, 0.2099], ["Ga", 0.5, 0.0, 0.2099], ["Ga", 0.6667, 0.3333, 0.2099], ["Ga", 0.8333, 0.6667, 0.2099], ["Ga", 0.8333, 0.1667, 0.2099], ["N", 0.1667, 0.6667, 0.2229], ["N", 0.3333, 1.0, 0.2229], ["N", 0.1667, 0.1667, 0.2229], ["N", 0.3333, 0.5, 0.2229], ["N", 0.5, 0.8333, 0.2229], ["N", 0.5, 0.3333, 0.2229], ["N", 0.6667, 0.6667, 0.2229], ["N", 0.8333, 1.0, 0.2229], ["N", 0.6667, 0.1667, 0.2229], ["N", 0.8333, 0.5, 0.2229], ["N", 0.0, 0.8333, 0.2229], ["N", 1.0, 0.3333, 0.2229], ["H", 0.3333, 1.0, 0.2435], ["H", 0.1667, 0.1667, 0.2435], ["H", 0.3333, 0.5, 0.2435], ["H", 0.5, 0.8333, 0.2435], ["H", 0.6667, 0.6667, 0.2435], ["H", 0.6667, 0.1667, 0.2435], ["H", 0.8333, 0.5, 0.2435], ["H", 0.0, 0.8333, 0.2435], ["H", 1.0, 0.3333, 0.2435], ["O", 0.4195, 0.3802, 0.6903], ["O", 0.5887, 0.9556, 0.7876], ["P", 0.9902, 0.5019, 0.7502], ["O", 0.683, 0.3616, 0.9666], ["O", 0.3175, 0.7379, 0.7118], ["P", 0.9997, 0.5815, 0.8788], ["O", 0.1717, 0.357, 0.9625], ["P", 0.8195, 0.2715, 0.7391], ["O", 0.9855, 0.4562, 0.8611], ["O", 0.1591, 0.9931, 0.9223], ["O", 0.0626, 0.5871, 0.7231], ["O", 0.7262, 0.1666, 0.6465], ["O", 0.7596, 0.1942, 0.7144], ["O", 0.0416, 0.3256, 0.6977], ["P", 0.2856, 0.2383, 0.6191], ["O", 0.788, 0.032, 0.9157], ["O", 0.3988, 0.3385, 0.6395], ["O", 0.6693, 0.5632, 0.6418], ["O", 0.3597, 0.1847, 0.6009], ["O", 0.3327, 0.5251, 0.7277], ["P", 0.3767, 0.4156, 0.6654], ["O", 0.7944, 0.2161, 0.8759], ["Ta", 0.1868, 0.3646, 0.9252], ["O", 0.7956, 0.835, 0.6538], ["O", 0.1607, 0.8675, 0.9633], ["O", 0.3051, 0.7031, 0.8132], ["P", 0.5355, 0.7633, 0.9465], ["O", 0.949, 0.6705, 0.8683], ["P", 0.5928, 0.8203, 0.8577], ["P", 0.3885, 0.6738, 0.7309], ["O", 0.0321, 0.0039, 0.9636], ["Ta", 0.8056, 0.421, 0.9372], ["O", 0.2497, 0.2439, 0.9134], ["O", 0.804, 0.2922, 0.8262], ["O", 0.9802, 0.9432, 0.6038], ["P", 0.1805, 0.7472, 0.7185], ["O", 0.2148, 0.363, 0.661], ["O", 0.1477, 0.7807, 0.6895], ["O", 0.698, 0.5184, 0.926], ["O", 0.6577, 0.8664, 0.9652], ["O", 0.5263, 0.4872, 0.9647], ["P", 0.2566, 0.5421, 0.8165], ["Ta", 0.4791, 0.7542, 0.7928], ["O", 0.811, 0.6419, 0.6011], ["O", 0.7499, 0.1835, 0.7658], ["O", 0.5263, 0.0264, 0.9647], ["Ta", 0.6166, 0.7247, 0.64], ["O", 0.5504, 0.7742, 0.7242], ["P", 0.1628, 0.0008, 0.9536], ["P", 0.6757, 0.5189, 0.6131], ["O", 0.9581, 0.483, 0.961], ["O", 0.5189, 0.8524, 0.9256], ["P", 0.0608, 0.2724, 0.6725], ["O", 0.7459, 0.9683, 0.7501], ["P", 0.0531, 0.7192, 0.6634], ["O", 0.8231, 0.4189, 0.7436], ["O", 0.8667, 0.0655, 0.626], ["O", 0.6714, 0.3807, 0.606], ["O", 0.7838, 0.6791, 0.9648], ["Ta", 0.54, 0.0014, 0.6413], ["P", 0.6536, 0.5857, 0.9477], ["P", 0.7437, 0.0461, 0.7774], ["O", 0.0099, 0.1146, 0.67], ["Ta", 0.9792, 0.9728, 0.6406], ["O", 0.4111, 0.0133, 0.6586], ["O", 0.4449, 0.5701, 0.6563], ["O", 0.8214, 0.1552, 0.9658], ["O", 0.5499, 0.8428, 0.6534], ["O", 0.407, 0.6687, 0.9635], ["O", 0.0436, 0.582, 0.7747], ["O", 0.4692, 0.8502, 0.865], ["O", 0.1716, 0.8145, 0.6015], ["O", 0.5095, 0.9988, 0.6044], ["P", 0.6832, 0.8059, 0.7431], ["O", 0.1777, 0.1193, 0.6358], ["O", 0.8532, 0.2532, 0.6023], ["O", 0.3886, 0.549, 0.8038], ["O", 0.2817, 0.5416, 0.85], ["O", 0.2952, 0.1324, 0.9635], ["O", 0.0191, 0.2808, 0.9096], ["O", 0.196, 0.845, 0.7394], ["O", 0.7399, 0.9369, 0.8653], ["O", 0.166, 0.7019, 0.6443], ["O", 0.5997, 0.6772, 0.9325], ["O", 0.285, 0.0963, 0.878], ["O", 0.5908, 0.7925, 0.8279], ["O", 0.0398, 0.065, 0.8882], ["P", 0.8843, 0.3001, 0.8498], ["Ta", 0.8851, 0.1057, 0.8829], ["O", 0.981, 0.232, 0.8519], ["O", 0.7125, 0.2354, 0.9245], ["O", 0.5426, 0.5128, 0.6004], ["O", 0.3004, 0.6786, 0.6052], ["O", 0.8507, 0.0677, 0.7969], ["Ta", 0.3369, 0.6602, 0.8786], ["P", 0.8571, 0.1961, 0.6302], ["P", 0.1876, 0.0991, 0.897], ["O", 0.2206, 0.3136, 0.6037], ["O", 0.9855, 0.3045, 0.6467], ["O", 0.9346, 0.512, 0.9068], ["O", 0.5383, 0.6887, 0.8758], ["O", 0.6141, 0.7326, 0.7706], ["O", 0.0377, 0.5481, 0.604], ["P", 0.1676, 0.6837, 0.613], ["O", 0.1663, 0.662, 0.884], ["O", 0.7812, 0.7749, 0.73], ["O", 0.3034, 0.5439, 0.9102], ["Ta", 0.6789, 0.0684, 0.9414], ["O", 0.0475, 0.8484, 0.653], ["O", 0.1165, 0.43, 0.811], ["O", 0.9248, 0.587, 0.6665], ["O", 0.6346, 0.7877, 0.605], ["O", 0.3745, 0.7228, 0.7599], ["O", 0.9854, 0.3541, 0.7466]]}, "structure_after_r2scan": {"lattice_angstrom": [[9.567, 5.524, 0.0], [-9.567, 5.524, 0.0], [0.0, 0.0, 49.487]], "sites_fractional": [["Ga", 0.0028, 0.5021, 0.567], ["Ga", 0.167, 0.8335, 0.5646], ["Ga", 0.9956, 0.9932, 0.5681], ["Ga", 0.173, 0.3301, 0.5676], ["Ga", 0.3314, 0.6687, 0.5676], ["Ga", 0.3354, 0.1668, 0.5643], ["Ga", 0.5042, 0.5023, 0.5642], ["Ga", 0.6627, 0.8278, 0.5689], ["Ga", 0.5008, 0.9998, 0.5676], ["Ga", 0.6669, 0.3368, 0.5686], ["Ga", 0.8344, 0.666, 0.5652], ["Ga", 0.8355, 0.1736, 0.568], ["N", 0.1677, 0.6664, 0.5525], ["N", 0.3357, 0.9998, 0.5535], ["N", 0.1625, 0.1602, 0.5538], ["N", 0.3343, 0.5022, 0.5549], ["N", 0.4995, 0.8321, 0.5547], ["N", 0.5023, 0.3336, 0.5526], ["N", 0.6702, 0.671, 0.5524], ["N", 0.8297, 0.0012, 0.5564], ["N", 0.6673, 0.1703, 0.5551], ["N", 0.8353, 0.4972, 0.5538], ["N", 0.9999, 0.8321, 0.5532], ["N", 0.0076, 0.3357, 0.5551], ["Ga", 0.1668, 0.6662, 0.514], ["Ga", 0.3342, 0.9998, 0.5143], ["Ga", 0.1653, 0.1654, 0.5146], ["Ga", 0.333, 0.5007, 0.5149], ["Ga", 0.5, 0.8329, 0.5152], ["Ga", 0.5013, 0.3335, 0.5139], ["Ga", 0.6676, 0.6682, 0.514], ["Ga", 0.8323, 0.9999, 0.5158], ["Ga", 0.6666, 0.1677, 0.5153], ["Ga", 0.8334, 0.4991, 0.5147], ["Ga", 0.9998, 0.8333, 0.5142], ["Ga", 0.0014, 0.334, 0.5152], ["N", 0.0, 0.5, 0.5016], ["N", 0.1667, 0.8333, 0.5016], ["N", 0.0, 0.0, 0.5016], ["N", 0.1667, 0.3333, 0.5016], ["N", 0.3333, 0.6667, 0.5016], ["N", 0.3333, 0.1667, 0.5016], ["N", 0.5, 0.5, 0.5016], ["N", 0.6667, 0.8333, 0.5016], ["N", 0.5, 0.0, 0.5016], ["N", 0.6667, 0.3333, 0.5016], ["N", 0.8333, 0.6667, 0.5016], ["N", 0.8333, 0.1667, 0.5016], ["Ga", 0.0, 0.5, 0.462], ["Ga", 0.1667, 0.8333, 0.462], ["Ga", 0.0, 0.0, 0.462], ["Ga", 0.1667, 0.3333, 0.462], ["Ga", 0.3333, 0.6667, 0.462], ["Ga", 0.3333, 0.1667, 0.462], ["Ga", 0.5, 0.5, 0.462], ["Ga", 0.6667, 0.8333, 0.462], ["Ga", 0.5, 0.0, 0.462], ["Ga", 0.6667, 0.3333, 0.462], ["Ga", 0.8333, 0.6667, 0.462], ["Ga", 0.8333, 0.1667, 0.462], ["N", 0.1667, 0.6667, 0.4491], ["N", 0.3333, 1.0, 0.4491], ["N", 0.1667, 0.1667, 0.4491], ["N", 0.3333, 0.5, 0.4491], ["N", 0.5, 0.8333, 0.4491], ["N", 0.5, 0.3333, 0.4491], ["N", 0.6667, 0.6667, 0.4491], ["N", 0.8333, 1.0, 0.4491], ["N", 0.6667, 0.1667, 0.4491], ["N", 0.8333, 0.5, 0.4491], ["N", 0.0, 0.8333, 0.4491], ["N", 1.0, 0.3333, 0.4491], ["Ga", 0.1667, 0.6667, 0.4095], ["Ga", 0.3333, 1.0, 0.4095], ["Ga", 0.1667, 0.1667, 0.4095], ["Ga", 0.3333, 0.5, 0.4095], ["Ga", 0.5, 0.8333, 0.4095], ["Ga", 0.5, 0.3333, 0.4095], ["Ga", 0.6667, 0.6667, 0.4095], ["Ga", 0.8333, 1.0, 0.4095], ["Ga", 0.6667, 0.1667, 0.4095], ["Ga", 0.8333, 0.5, 0.4095], ["Ga", 0.0, 0.8333, 0.4095], ["Ga", 1.0, 0.3333, 0.4095], ["N", 0.0, 0.5, 0.3966], ["N", 0.1667, 0.8333, 0.3966], ["N", 0.0, 0.0, 0.3966], ["N", 0.1667, 0.3333, 0.3966], ["N", 0.3333, 0.6667, 0.3966], ["N", 0.3333, 0.1667, 0.3966], ["N", 0.5, 0.5, 0.3966], ["N", 0.6667, 0.8333, 0.3966], ["N", 0.5, 0.0, 0.3966], ["N", 0.6667, 0.3333, 0.3966], ["N", 0.8333, 0.6667, 0.3966], ["N", 0.8333, 0.1667, 0.3966], ["Ga", 0.0, 0.5, 0.357], ["Ga", 0.1667, 0.8333, 0.357], ["Ga", 0.0, 0.0, 0.357], ["Ga", 0.1667, 0.3333, 0.357], ["Ga", 0.3333, 0.6667, 0.357], ["Ga", 0.3333, 0.1667, 0.357], ["Ga", 0.5, 0.5, 0.357], ["Ga", 0.6667, 0.8333, 0.357], ["Ga", 0.5, 0.0, 0.357], ["Ga", 0.6667, 0.3333, 0.357], ["Ga", 0.8333, 0.6667, 0.357], ["Ga", 0.8333, 0.1667, 0.357], ["N", 0.1667, 0.6667, 0.3441], ["N", 0.3333, 1.0, 0.3441], ["N", 0.1667, 0.1667, 0.3441], ["N", 0.3333, 0.5, 0.3441], ["N", 0.5, 0.8333, 0.3441], ["N", 0.5, 0.3333, 0.3441], ["N", 0.6667, 0.6667, 0.3441], ["N", 0.8333, 1.0, 0.3441], ["N", 0.6667, 0.1667, 0.3441], ["N", 0.8333, 0.5, 0.3441], ["N", 0.0, 0.8333, 0.3441], ["N", 1.0, 0.3333, 0.3441], ["H", 0.3333, 1.0, 0.3235], ["H", 0.1667, 0.1667, 0.3235], ["H", 0.3333, 0.5, 0.3235], ["H", 0.5, 0.8333, 0.3235], ["H", 0.6667, 0.6667, 0.3235], ["H", 0.6667, 0.1667, 0.3235], ["H", 0.8333, 0.5, 0.3235], ["H", 0.0, 0.8333, 0.3235], ["H", 1.0, 0.3333, 0.3235], ["Ga", 0.9938, 0.4969, 0.9977], ["Ga", 0.1662, 0.8322, 0.0004], ["Ga", 0.001, 0.9998, 0.0004], ["Ga", 0.1657, 0.3334, 0.9989], ["Ga", 0.3422, 0.6674, 0.9995], ["Ga", 0.3303, 0.1628, 0.0], ["Ga", 0.4996, 0.4963, 0.0013], ["Ga", 0.6668, 0.8372, 0.0023], ["Ga", 0.5019, 0.0041, 0.9999], ["Ga", 0.6667, 0.3336, 0.0017], ["Ga", 0.8282, 0.6669, 0.0012], ["Ga", 0.8332, 0.1676, 0.0015], ["N", 0.1688, 0.6637, 0.01], ["N", 0.333, 0.9984, 0.0132], ["N", 0.1662, 0.1682, 0.0129], ["N", 0.3333, 0.4982, 0.0126], ["N", 0.4993, 0.8359, 0.0136], ["N", 0.4956, 0.3281, 0.0133], ["N", 0.662, 0.6674, 0.0139], ["N", 0.8363, 0.0003, 0.0133], ["N", 0.6678, 0.1681, 0.0142], ["N", 0.8346, 0.5044, 0.0135], ["N", 0.9979, 0.831, 0.0132], ["N", 0.0012, 0.3358, 0.0124], ["Ga", 0.1667, 0.6657, 0.0514], ["Ga", 0.3339, 0.0002, 0.0524], ["Ga", 0.1669, 0.1675, 0.0523], ["Ga", 0.333, 0.4995, 0.0523], ["Ga", 0.4993, 0.8339, 0.0527], ["Ga", 0.499, 0.332, 0.0527], ["Ga", 0.6661, 0.6667, 0.0531], ["Ga", 0.8343, 0.0003, 0.0528], ["Ga", 0.6665, 0.1666, 0.0529], ["Ga", 0.8342, 0.5008, 0.0526], ["Ga", 0.9996, 0.833, 0.0526], ["Ga", 0.0007, 0.3343, 0.052], ["N", 0.0, 0.5, 0.0654], ["N", 0.1667, 0.8333, 0.0654], ["N", 0.0, 0.0, 0.0654], ["N", 0.1667, 0.3333, 0.0654], ["N", 0.3333, 0.6667, 0.0654], ["N", 0.3333, 0.1667, 0.0654], ["N", 0.5, 0.5, 0.0654], ["N", 0.6667, 0.8333, 0.0654], ["N", 0.5, 0.0, 0.0654], ["N", 0.6667, 0.3333, 0.0654], ["N", 0.8333, 0.6667, 0.0654], ["N", 0.8333, 0.1667, 0.0654], ["Ga", 0.0, 0.5, 0.105], ["Ga", 0.1667, 0.8333, 0.105], ["Ga", 0.0, 0.0, 0.105], ["Ga", 0.1667, 0.3333, 0.105], ["Ga", 0.3333, 0.6667, 0.105], ["Ga", 0.3333, 0.1667, 0.105], ["Ga", 0.5, 0.5, 0.105], ["Ga", 0.6667, 0.8333, 0.105], ["Ga", 0.5, 0.0, 0.105], ["Ga", 0.6667, 0.3333, 0.105], ["Ga", 0.8333, 0.6667, 0.105], ["Ga", 0.8333, 0.1667, 0.105], ["N", 0.1667, 0.6667, 0.1179], ["N", 0.3333, 1.0, 0.1179], ["N", 0.1667, 0.1667, 0.1179], ["N", 0.3333, 0.5, 0.1179], ["N", 0.5, 0.8333, 0.1179], ["N", 0.5, 0.3333, 0.1179], ["N", 0.6667, 0.6667, 0.1179], ["N", 0.8333, 1.0, 0.1179], ["N", 0.6667, 0.1667, 0.1179], ["N", 0.8333, 0.5, 0.1179], ["N", 0.0, 0.8333, 0.1179], ["N", 1.0, 0.3333, 0.1179], ["Ga", 0.1667, 0.6667, 0.1574], ["Ga", 0.3333, 1.0, 0.1574], ["Ga", 0.1667, 0.1667, 0.1574], ["Ga", 0.3333, 0.5, 0.1574], ["Ga", 0.5, 0.8333, 0.1574], ["Ga", 0.5, 0.3333, 0.1574], ["Ga", 0.6667, 0.6667, 0.1574], ["Ga", 0.8333, 1.0, 0.1574], ["Ga", 0.6667, 0.1667, 0.1574], ["Ga", 0.8333, 0.5, 0.1574], ["Ga", 0.0, 0.8333, 0.1574], ["Ga", 1.0, 0.3333, 0.1574], ["N", 0.0, 0.5, 0.1704], ["N", 0.1667, 0.8333, 0.1704], ["N", 0.0, 0.0, 0.1704], ["N", 0.1667, 0.3333, 0.1704], ["N", 0.3333, 0.6667, 0.1704], ["N", 0.3333, 0.1667, 0.1704], ["N", 0.5, 0.5, 0.1704], ["N", 0.6667, 0.8333, 0.1704], ["N", 0.5, 0.0, 0.1704], ["N", 0.6667, 0.3333, 0.1704], ["N", 0.8333, 0.6667, 0.1704], ["N", 0.8333, 0.1667, 0.1704], ["Ga", 0.0, 0.5, 0.2099], ["Ga", 0.1667, 0.8333, 0.2099], ["Ga", 0.0, 0.0, 0.2099], ["Ga", 0.1667, 0.3333, 0.2099], ["Ga", 0.3333, 0.6667, 0.2099], ["Ga", 0.3333, 0.1667, 0.2099], ["Ga", 0.5, 0.5, 0.2099], ["Ga", 0.6667, 0.8333, 0.2099], ["Ga", 0.5, 0.0, 0.2099], ["Ga", 0.6667, 0.3333, 0.2099], ["Ga", 0.8333, 0.6667, 0.2099], ["Ga", 0.8333, 0.1667, 0.2099], ["N", 0.1667, 0.6667, 0.2229], ["N", 0.3333, 1.0, 0.2229], ["N", 0.1667, 0.1667, 0.2229], ["N", 0.3333, 0.5, 0.2229], ["N", 0.5, 0.8333, 0.2229], ["N", 0.5, 0.3333, 0.2229], ["N", 0.6667, 0.6667, 0.2229], ["N", 0.8333, 1.0, 0.2229], ["N", 0.6667, 0.1667, 0.2229], ["N", 0.8333, 0.5, 0.2229], ["N", 0.0, 0.8333, 0.2229], ["N", 1.0, 0.3333, 0.2229], ["H", 0.3333, 1.0, 0.2435], ["H", 0.1667, 0.1667, 0.2435], ["H", 0.3333, 0.5, 0.2435], ["H", 0.5, 0.8333, 0.2435], ["H", 0.6667, 0.6667, 0.2435], ["H", 0.6667, 0.1667, 0.2435], ["H", 0.8333, 0.5, 0.2435], ["H", 0.0, 0.8333, 0.2435], ["H", 1.0, 0.3333, 0.2435], ["O", 0.4164, 0.3718, 0.6907], ["O", 0.5681, 0.9495, 0.7857], ["P", 0.9729, 0.5076, 0.7522], ["O", 0.6838, 0.3559, 0.9659], ["O", 0.2996, 0.7435, 0.7128], ["P", 0.0127, 0.5781, 0.8793], ["O", 0.1781, 0.3466, 0.9618], ["P", 0.8, 0.2789, 0.7407], ["O", 0.9986, 0.4503, 0.8625], ["O", 0.1531, 0.977, 0.9222], ["O", 0.0442, 0.5899, 0.7246], ["O", 0.7183, 0.1674, 0.6462], ["O", 0.7417, 0.207, 0.7156], ["O", 0.0231, 0.3075, 0.6993], ["P", 0.2756, 0.2343, 0.6194], ["O", 0.7838, 0.0238, 0.9144], ["O", 0.3874, 0.3321, 0.64], ["O", 0.6588, 0.5546, 0.6419], ["O", 0.3503, 0.1818, 0.601], ["O", 0.3311, 0.5347, 0.7229], ["P", 0.3677, 0.4075, 0.6667], ["O", 0.7998, 0.2117, 0.8759], ["Ta", 0.1936, 0.3508, 0.9244], ["O", 0.783, 0.825, 0.6534], ["O", 0.1571, 0.8571, 0.9634], ["O", 0.2966, 0.6923, 0.8133], ["P", 0.537, 0.7576, 0.9462], ["O", 0.9678, 0.6693, 0.8676], ["P", 0.5964, 0.8144, 0.856], ["P", 0.3759, 0.6782, 0.7297], ["O", 0.03, 0.9958, 0.9632], ["Ta", 0.8094, 0.4182, 0.9367], ["O", 0.2519, 0.2272, 0.9119], ["O", 0.8127, 0.3007, 0.827], ["O", 0.9677, 0.9386, 0.6034], ["P", 0.1611, 0.7493, 0.7193], ["O", 0.2045, 0.3512, 0.6633], ["O", 0.1267, 0.7748, 0.6896], ["O", 0.699, 0.5134, 0.9255], ["O", 0.6599, 0.8621, 0.9646], ["O", 0.5283, 0.4831, 0.9644], ["P", 0.2548, 0.5332, 0.8165], ["Ta", 0.4687, 0.7491, 0.7917], ["O", 0.8035, 0.6375, 0.6014], ["O", 0.7297, 0.1846, 0.7668], ["O", 0.528, 0.0208, 0.9637], ["Ta", 0.603, 0.7157, 0.6403], ["O", 0.5364, 0.7904, 0.7238], ["P", 0.1596, 0.9899, 0.9534], ["P", 0.6681, 0.5137, 0.6133], ["O", 0.9606, 0.4804, 0.961], ["O", 0.5166, 0.8417, 0.9248], ["P", 0.0492, 0.2606, 0.674], ["O", 0.7371, 0.9772, 0.7496], ["P", 0.041, 0.7122, 0.6628], ["O", 0.8051, 0.4263, 0.7463], ["O", 0.8529, 0.0582, 0.6266], ["O", 0.666, 0.3767, 0.6058], ["O", 0.7866, 0.6736, 0.9644], ["Ta", 0.5338, 0.9988, 0.6412], ["P", 0.6559, 0.5807, 0.9474], ["P", 0.7256, 0.0466, 0.7773], ["O", 0.9985, 0.1032, 0.6703], ["Ta", 0.9661, 0.9649, 0.6406], ["O", 0.4, 0.0106, 0.6563], ["O", 0.4319, 0.5609, 0.657], ["O", 0.8256, 0.1506, 0.965], ["O", 0.5381, 0.8361, 0.6529], ["O", 0.4096, 0.664, 0.9635], ["O", 0.029, 0.5885, 0.7765], ["O", 0.4738, 0.8423, 0.865], ["O", 0.1684, 0.8136, 0.6015], ["O", 0.5135, 0.9966, 0.6039], ["P", 0.6711, 0.816, 0.7413], ["O", 0.1638, 0.1141, 0.6351], ["O", 0.8542, 0.2521, 0.6027], ["O", 0.3864, 0.544, 0.8029], ["O", 0.2844, 0.5338, 0.8499], ["O", 0.2929, 0.122, 0.963], ["O", 0.0265, 0.2694, 0.9085], ["O", 0.1749, 0.8522, 0.7388], ["O", 0.744, 0.9314, 0.8635], ["O", 0.1601, 0.6996, 0.6445], ["O", 0.6024, 0.6724, 0.9322], ["O", 0.2775, 0.0687, 0.8773], ["O", 0.5891, 0.7924, 0.826], ["O", 0.038, 0.0499, 0.8875], ["P", 0.8908, 0.298, 0.8501], ["Ta", 0.8882, 0.0975, 0.8817], ["O", 0.9814, 0.2227, 0.8509], ["O", 0.7177, 0.2326, 0.924], ["O", 0.5345, 0.5055, 0.6003], ["O", 0.2954, 0.6763, 0.6052], ["O", 0.8276, 0.0648, 0.7976], ["Ta", 0.3462, 0.651, 0.8786], ["P", 0.8499, 0.1927, 0.6309], ["P", 0.1849, 0.0807, 0.8962], ["O", 0.2134, 0.3119, 0.6037], ["O", 0.9789, 0.297, 0.6478], ["O", 0.9392, 0.5088, 0.9069], ["O", 0.5476, 0.6811, 0.8732], ["O", 0.6043, 0.7361, 0.7684], ["O", 0.0332, 0.5481, 0.6038], ["P", 0.1632, 0.6825, 0.6133], ["O", 0.1771, 0.6539, 0.8859], ["O", 0.7658, 0.7859, 0.7266], ["O", 0.3158, 0.5279, 0.9093], ["Ta", 0.6828, 0.0648, 0.9405], ["O", 0.0354, 0.8398, 0.6515], ["O", 0.1156, 0.42, 0.8109], ["O", 0.9142, 0.5779, 0.6644], ["O", 0.6236, 0.7781, 0.605], ["O", 0.3551, 0.7091, 0.7597], ["O", 0.9661, 0.3594, 0.7479]]}, "definitions": "The barrier for holes is the channel's valence edge less the insulator's, and that for electrons is the insulator's conduction edge less the channel's. By our own rule, the glass's valence edge passes over one filled level for every 20 anions, which in oxides usually puts it 0.2 to 0.7 eV under the highest, and with nitrogen can put it further. Its conduction edge passes over up to as many empty levels that are spread over fewer than ten atoms.", "run_times": ["r²SCAN and HSE06 on the channel's crystal (4 atoms): 11 s on 16 vCPUs (Intel Xeon).", "melt, quench and vibrations of the glass with PET-MAD, 6 runs (105 atoms): 1,469 to 3,062 s each on 4 vCPUs (AMD EPYC, Intel Xeon).", "r²SCAN relaxation of the glass in the DFT code, 6 runs (105 atoms): 200 to 850 s each on 16 vCPUs (AMD EPYC, Intel Xeon).", "levels of the glass in the DFT code, once with HSE06 and twice with dielectric-dependent PBE0, 6 runs (105 atoms): 244 to 574 s each on 16 vCPUs (AMD EPYC, Intel Xeon).", "melt and quench of the insulator on the channel with PET-MAD, 10 runs (282 atoms): 712 to 2,205 s each on 16 vCPUs (AMD EPYC, Intel Xeon).", "r²SCAN relaxation of the stack in the DFT code, 10 runs (372 atoms): 565 to 1,370 s each on 16 vCPUs (AMD EPYC, Intel Xeon)."]}